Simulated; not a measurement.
{"film": "borosilicate glass with four B to 15 Si", "guest": "Ru", "method": "Plane-wave PAW DFT in our DFT code, at Γ, in fixed periodic cells with one added atom of the guest. Many starts were proposed by a learned potential, and r²SCAN found every structure here, with a cutoff of 330 eV, coarse grids and a held total spin. Energies are single points at those structures, with a free spin and the program's search for lower electronic states, in r²SCAN, r²SCAN+rVV10 and PBEsol at 570 eV, and in HSE06 and DD-PBE0 at 510 eV. (The cutoffs are smooth, and the program's warnings quote their upper ends, 10% higher.) Another method may prefer another site, spin or path than r²SCAN's. DD-PBE0 is PBE0 with 1/ε∞ of exact exchange, here 0.47. A full shell with a wide gap was tested for a magnetic state only in r²SCAN. There is no spin–orbit coupling, and no thermal or zero-point term. A cell's highest filled and lowest empty Kohn–Sham levels are given where they lie at the guest, shifted for its images, which can put them outside the gap.", "cells": "The film is modelled by 5 periodic cells, with no surface, which were chosen from 12 for a low energy and a wide gap. Each was built from chosen groups, with no dangling bond, by Wooten, Winer and Weaire's bond switching on our own rough springs, at a chosen 2.12 g/cm³, so its chemistry is assumed, and a deposited film has more defects. The learned potential PET-MAD-S 1.6 then relaxed each, with or without a brief anneal, and kept whichever of 40 or more local disturbances lowered it, and r²SCAN+rVV10 relaxed it to zero stress. This record uses 2 of them.", "check_against_measurements": "We found no measured energy of solution or charge level to check these against. Ten ions' bonds in silica, two silicate glasses and As₂Se₃ were a mean of 3.7% from those in X-ray absorption, and mostly too long, which missed our mark of 3%. The measured ions have compensating charges nearby, which these lack, and six are in a glass of another composition.", "known_errors": "Cells scatter by a median 0.14 eV, and in 10 trials another seed's first search moved the stablest energy by a mean of 0.15 eV (each about 6% of a typical one), and at worst by 0.65 eV. In cells four times as large, 9 energies at charge +1 moved by a mean of 0.02 eV (about 1%), 16 at +2 by 0.10 eV (2%), and 10 at higher charges by 0.25 eV (5%), and at worst by 0.53 eV. About a tenth of charged sites have a potential that is centred away from the guest, and can be further off. VASP's r²SCAN, at the same structures, differed from 21 energies of solution by a mean of 0.04 eV (1.5%). A search twice as hard found a site over 0.1 eV lower for 16 of 81 charges, and ended that much higher for 3. Real films have rarer and deeper sites, and other defects, than a few small cells do, and their density may differ.", "film_alone": {"atoms_in_a_cell": {"Si": 30, "B": 8, "O": 72}, "density_g_per_cm3": 2.11, "r²SCAN_permittivity_at_Γ_as_a_median_of_three_cells": {"static": 3.62, "optical": 2.11}, "gap_at_Γ_eV": {"r²SCAN": 6.36, "r²SCAN+rVV10": 6.22, "PBEsol": 5.68, "HSE06": 7.48, "DD-PBE0": 10.54}}, "definitions": "An energy of solution is that of moving one atom from its own crystal (hcp Ru, relaxed in each semilocal method on a dense mesh), or from the vacuum, to the lowest site found in a cell. Any electrons go to or from the middle of that method's gap. A real contact sets another Fermi level, and each eV higher adds the charge × 1 eV, so a negative energy needn't mean that the metal dissolves. A charge is the whole cell's, and needn't be the guest's oxidation state. Its images are corrected by Kumagai and Oba's scheme. Charges from −1 to +3 were tried. A learned potential relaxed over 100 starts in a cell, in its voids and its bonds, and at each charge r²SCAN relaxed the lowest few and some others. The guest replaces no atom, so a slow reaction with the film could end lower. A charge has values only if r²SCAN leaves no loose electron, hole or spin in the film in at least half of the cells, though the film's own bonds may take up or give a pair of electrons. A level under 0 or over the gap lies in a band. Two of the film's atoms count as bonded up to 0.33 Å over their covalent radii's sum, unless both are Si, Ge, B or P and they share two or more N, O or C neighbours. A bond is listed as broken or made only if their distance also changes by over 0.5 Å, and a metal's contacts with metals, Si or Ge aren't listed.", "stablest_charge_at_mid-gap": {"r²SCAN": "+1", "r²SCAN+rVV10": "+1", "PBEsol": "0", "HSE06": "+1", "DD-PBE0": "+1"}, "its_mean_energy_of_solution_eV": {"from_its_crystal": {"r²SCAN": 4.83, "r²SCAN+rVV10": 4.8, "PBEsol": 5.8}, "from_the_free_atom": {"r²SCAN": -1.45, "r²SCAN+rVV10": -1.87, "PBEsol": -1.96, "HSE06": -1.34, "DD-PBE0": -1.82}}, "references'_moments_μB": {"the_free_atom": 4.0}, "mean_charge_levels_over_the_valence_edge_eV": {"r²SCAN": {"+3/+2": -1.0, "+2/+1": 1.11, "+1/0": 3.4, "0/−1": 4.31}, "r²SCAN+rVV10": {"+3/+2": -0.95, "+2/+1": 1.1, "+1/0": 3.41, "0/−1": 4.28}, "PBEsol": {"+3/+2": -0.45, "+2/+1": 1.2, "+1/0": 2.43, "0/−1": 3.54}, "HSE06": {"+3/+2": -0.36, "+2/+1": 2.02, "+1/0": 4.49, "0/−1": 5.35}, "DD-PBE0": {"+3/+2": 1.01, "+2/+1": 3.8, "+1/0": 7.0, "0/−1": 7.63}}, "methods_agree_on": {"the_stablest_charge": false, "the_sign_from_its_crystal": true, "the_sign_from_the_free_atom": true}, "by_charge": {"−1": {"mean_from_its_crystal_eV": {"r²SCAN": 6.18, "r²SCAN+rVV10": 6.28, "PBEsol": 6.51}, "mean_from_the_free_atom_eV": {"r²SCAN": -0.09, "r²SCAN+rVV10": -0.39, "PBEsol": -1.26, "HSE06": 1.01, "DD-PBE0": 2.27}, "r²SCAN_lowest_sites": {"cell 1": {"from_its_crystal_eV": 6.14, "charge_correction_in_that_eV": 0.39, "film's_bonds_changed": {"broken": {"Si–O": 1}}, "neighbours_Å": "O 1.99, B 2.07, Si 2.22, O 2.23", "guest's_Bader_charge_e": -0.19, "cell's_moment_μB": 1.0, "guest's_Hirshfeld_moment_μB": 0.95, "highest_filled_level": {"over_the_film's_valence_edge_eV": 4.56, "share_on_the_guest": 0.75}, "lowest_empty_level": {"over_the_film's_valence_edge_eV": 5.92, "share_on_the_guest": 0.82}, "atoms_within_3.6_Å_of_the_guest_xyz": "O 1.64 -0.96 0.58; B -0.63 -0.33 -1.94; Si -0.77 -1.82 1.00; O -1.69 0.56 -1.35; O -1.02 -1.65 -2.25; O 0.09 0.38 -2.96; O -0.54 -1.75 2.65; Si 2.87 -1.47 -0.28; O -0.03 -3.23 0.55; O -2.36 -2.24 0.86; O 2.61 -1.46 -1.87"}, "cell 2": {"from_its_crystal_eV": 6.22, "charge_correction_in_that_eV": 0.41, "film's_bonds_changed": {"broken": {"B–O": 1}}, "neighbours_Å": "B 1.96, O 1.98, B 2.16, O 2.33", "guest's_Bader_charge_e": 0.21, "cell's_moment_μB": 1.0, "guest's_Hirshfeld_moment_μB": 0.89, "highest_filled_level": {"over_the_film's_valence_edge_eV": 4.58, "share_on_the_guest": 0.79}, "lowest_empty_level": {"over_the_film's_valence_edge_eV": 6.17, "share_on_the_guest": 0.75}, "atoms_within_3.6_Å_of_the_guest_xyz": "B 1.84 0.66 0.04; O -0.67 1.85 -0.17; B -0.90 -0.49 1.90; O 0.63 -2.09 -0.81; O 2.37 1.00 -1.21; O -2.25 -0.89 1.50; O -0.12 -1.62 2.38; O -0.88 0.63 2.78; O 2.69 1.02 1.07; Si 0.41 -1.83 -2.43; B 1.86 -2.46 -0.22; O -1.13 -1.34 -2.56; Si 1.79 0.85 -2.69; O 2.09 -2.36 1.09; Si -0.23 3.35 -0.34; Si 1.46 -1.78 2.49; O 1.45 -0.72 -2.99; O 0.45 1.71 -3.03"}}}, "0": {"mean_from_its_crystal_eV": {"r²SCAN": 5.05, "r²SCAN+rVV10": 5.11, "PBEsol": 5.8}, "mean_from_the_free_atom_eV": {"r²SCAN": -1.22, "r²SCAN+rVV10": -1.56, "PBEsol": -1.96, "HSE06": -0.59, "DD-PBE0": -0.09}, "r²SCAN_lowest_sites": {"cell 1": {"from_its_crystal_eV": 5.05, "film's_bonds_changed": "none", "neighbours_Å": "O 2.12, B 2.15, O 2.21, B 2.31", "guest's_Bader_charge_e": 0.39, "cell's_moment_μB": 2.0, "guest's_Hirshfeld_moment_μB": 1.88, "highest_filled_level": {"over_the_film's_valence_edge_eV": 3.42, "share_on_the_guest": 0.91}, "lowest_empty_level": {"over_the_film's_valence_edge_eV": 4.79, "share_on_the_guest": 0.69}, "atoms_within_3.6_Å_of_the_guest_xyz": "O -1.67 -1.14 -0.63; B 0.10 1.90 0.98; O 1.42 1.65 0.40; B -1.27 -1.85 0.55; O -0.80 2.58 0.15; O -1.92 -1.45 1.70; O 0.04 2.05 2.36; O 1.29 2.01 -2.21; O -0.78 -3.15 0.44; Si -2.75 -0.64 -1.76; Si 2.06 2.49 -0.86; O -2.90 0.96 -1.67; O 1.16 -2.98 -1.37"}, "cell 2": {"from_its_crystal_eV": 5.05, "film's_bonds_changed": "none", "neighbours_Å": "O 2.12, B 2.15, O 2.27, O 2.56", "guest's_Bader_charge_e": 0.44, "cell's_moment_μB": 2.0, "guest's_Hirshfeld_moment_μB": 1.92, "highest_filled_level": {"over_the_film's_valence_edge_eV": 3.46, "share_on_the_guest": 0.84}, "lowest_empty_level": {"over_the_film's_valence_edge_eV": 5.06, "share_on_the_guest": 0.82}, "atoms_within_3.6_Å_of_the_guest_xyz": "O 0.96 1.87 0.23; B -0.28 -0.55 2.06; O -1.48 -1.03 1.38; B 2.15 1.08 0.11; O 1.32 -2.05 -0.80; O -0.42 -1.20 -2.45; O -0.43 0.56 2.93; O 0.53 -1.59 2.57; O 2.76 1.00 -1.12; Si 1.10 -1.80 -2.40; O 2.96 0.94 1.19; Si 0.53 3.37 -0.24; B 2.51 -2.39 -0.16; O -0.91 3.29 -0.92; O 0.95 1.69 -2.96"}}}, "+1": {"mean_from_its_crystal_eV": {"r²SCAN": 4.83, "r²SCAN+rVV10": 4.8, "PBEsol": 6.21}, "mean_from_the_free_atom_eV": {"r²SCAN": -1.45, "r²SCAN+rVV10": -1.87, "PBEsol": -1.56, "HSE06": -1.34, "DD-PBE0": -1.82}, "r²SCAN_lowest_sites": {"cell 1": {"from_its_crystal_eV": 4.9, "charge_correction_in_that_eV": 0.43, "film's_bonds_changed": "none", "neighbours_Å": "O 2.38, O 2.42, O 2.43, O 2.61", "guest's_Bader_charge_e": 0.79, "cell's_moment_μB": 3.0, "guest's_Hirshfeld_moment_μB": 2.76, "highest_filled_level": {"over_the_film's_valence_edge_eV": 1.99, "share_on_the_guest": 0.88}, "lowest_empty_level": {"over_the_film's_valence_edge_eV": 3.6, "share_on_the_guest": 0.87}, "atoms_within_3.6_Å_of_the_guest_xyz": "O 1.69 1.49 -0.76; O -1.87 -0.02 1.54; O 0.52 -2.31 0.51; O -0.29 0.04 -2.60; O 0.94 -2.12 -1.77; O -1.42 2.48 1.09; B 1.11 -2.84 -0.63; B 2.87 1.28 -0.02; Si -2.62 1.43 1.24; O -0.38 2.54 -2.01; Si -0.12 -1.56 -2.87; O 2.78 1.28 1.33; Si 1.00 2.91 -1.29; Si -1.07 1.44 -2.96; O -1.00 -2.18 2.63"}, "cell 2": {"from_its_crystal_eV": 4.75, "charge_correction_in_that_eV": 0.42, "film's_bonds_changed": "none", "neighbours_Å": "O 2.45, O 2.47, O 2.50, O 2.58, O 2.66", "guest's_Bader_charge_e": 0.82, "cell's_moment_μB": 3.0, "guest's_Hirshfeld_moment_μB": 2.77, "highest_filled_level": {"over_the_film's_valence_edge_eV": 2.22, "share_on_the_guest": 0.9}, "lowest_empty_level": {"over_the_film's_valence_edge_eV": 3.9, "share_on_the_guest": 0.88}, "atoms_within_3.6_Å_of_the_guest_xyz": "O -1.24 -1.11 1.79; O 1.68 -1.38 1.17; O -0.97 1.55 -1.70; O -1.59 -2.01 -0.29; O 1.65 1.25 -1.68; B -1.74 -2.17 1.06; O 2.72 0.95 0.93; Si 2.99 -0.60 0.59; Si 0.46 2.17 -2.26; O 2.99 -0.84 -1.01; B -2.52 -1.95 -1.30; B 1.54 -2.71 1.54; O -2.56 2.11 1.08; O -1.18 1.22 3.06; O -0.24 3.16 1.56; Si 2.72 0.17 -2.26; Si -1.76 -0.28 3.12"}}}, "+2": {"mean_from_its_crystal_eV": {"r²SCAN": 6.89, "r²SCAN+rVV10": 6.81, "PBEsol": 7.85}, "mean_from_the_free_atom_eV": {"r²SCAN": 0.62, "r²SCAN+rVV10": 0.14, "PBEsol": 0.08, "HSE06": 0.38, "DD-PBE0": -0.35}, "r²SCAN_lowest_sites": {"cell 1": {"from_its_crystal_eV": 6.98, "charge_correction_in_that_eV": 1.67, "film's_bonds_changed": "none", "neighbours_Å": "O 2.06, O 2.10, O 2.15, O 2.15, O 2.45", "guest's_Bader_charge_e": 1.23, "cell's_moment_μB": 2.0, "guest's_Hirshfeld_moment_μB": 1.77, "highest_filled_level": {"over_the_film's_valence_edge_eV": -0.63, "share_on_the_guest": 0.81}, "lowest_empty_level": {"over_the_film's_valence_edge_eV": 0.94, "share_on_the_guest": 0.84}, "atoms_within_3.6_Å_of_the_guest_xyz": "O -1.12 -1.71 0.26; O 1.34 1.58 0.35; O 0.94 -1.81 -0.69; O -1.12 1.64 0.82; O -0.06 0.34 -2.42; B -0.14 -2.58 -0.25; Si 0.29 2.10 1.54; O -2.40 -0.40 -1.53; Si -2.71 -1.42 -0.30; B -1.91 2.42 -0.10; O 0.52 1.25 2.87; O -1.36 2.68 -1.30; O 2.43 1.10 -1.90; Si 1.50 0.28 -2.92; Si -1.62 0.06 -2.90; B 1.72 -2.18 -1.85; Si 2.50 2.15 -0.70"}, "cell 2": {"from_its_crystal_eV": 6.81, "charge_correction_in_that_eV": 1.72, "film's_bonds_changed": "none", "neighbours_Å": "O 2.18, O 2.25, O 2.29, O 2.69", "guest's_Bader_charge_e": 1.43, "cell's_moment_μB": 4.0, "guest's_Hirshfeld_moment_μB": 3.51, "highest_filled_level": {"over_the_film's_valence_edge_eV": -1.2, "share_on_the_guest": 0.9}, "lowest_empty_level": {"over_the_film's_valence_edge_eV": 0.02, "share_on_the_guest": 0.86}, "atoms_within_3.6_Å_of_the_guest_xyz": "O -1.97 0.28 0.89; O 0.34 -1.09 1.94; O 1.66 1.51 0.42; O 0.10 -2.69 0.04; O -2.43 0.18 -1.38; B -2.92 0.44 -0.14; O 1.36 1.82 -2.18; Si 0.73 -2.68 1.54; B 0.88 -0.40 3.04; O 1.05 0.93 2.88; B -2.37 0.34 2.28; Si 1.99 2.56 -0.88; Si 2.09 1.84 2.04"}}}, "+3": {"mean_from_its_crystal_eV": {"r²SCAN": 11.07, "r²SCAN+rVV10": 10.87, "PBEsol": 11.14}, "mean_from_the_free_atom_eV": {"r²SCAN": 4.8, "r²SCAN+rVV10": 4.2, "PBEsol": 3.37, "HSE06": 4.48, "DD-PBE0": 3.91}, "r²SCAN_lowest_sites": {"cell 1": {"from_its_crystal_eV": 11.16, "charge_correction_in_that_eV": 3.74, "film's_bonds_changed": "none", "neighbours_Å": "O 2.05, O 2.07, O 2.08, O 2.11, O 2.11, O 2.14", "guest's_Bader_charge_e": 1.55, "cell's_moment_μB": 1.0, "guest's_Hirshfeld_moment_μB": 0.82, "lowest_empty_level": {"over_the_film's_valence_edge_eV": -1.38, "share_on_the_guest": 0.75}, "atoms_within_3.6_Å_of_the_guest_xyz": "O 0.60 -0.53 -1.89; O -0.85 1.82 -0.51; O 1.64 0.87 0.94; O -0.74 1.07 1.66; O -1.67 -0.90 -0.93; O -0.34 -1.94 0.84; B -1.47 1.90 0.76; Si -0.97 -0.66 -2.46; Si 0.78 1.44 2.27; Si -1.99 -1.93 0.39; O 1.71 -2.34 -0.15; B 0.60 -2.93 0.36; O 2.95 0.43 -1.18; Si 2.25 -0.49 -2.29; Si 2.91 1.53 -0.02; O -1.41 0.81 -2.89; Si -1.55 2.21 -2.06; O -2.85 -1.13 1.47"}, "cell 2": {"from_its_crystal_eV": 10.98, "charge_correction_in_that_eV": 3.71, "film's_bonds_changed": "none", "neighbours_Å": "O 2.05, O 2.06, O 2.12, O 2.14, O 2.14, O 2.17", "guest's_Bader_charge_e": 1.57, "cell's_moment_μB": 1.0, "guest's_Hirshfeld_moment_μB": 0.8, "lowest_empty_level": {"over_the_film's_valence_edge_eV": -1.34, "share_on_the_guest": 0.74}, "atoms_within_3.6_Å_of_the_guest_xyz": "O 0.50 -0.97 1.74; O -0.22 0.99 -1.79; O 0.55 -1.61 -1.28; O -1.13 1.82 0.09; O -1.76 -0.94 -0.78; O 1.65 1.01 0.97; B -1.29 1.79 -1.30; Si -0.99 -1.84 -1.98; Si 1.90 -0.13 2.20; Si 1.34 1.44 -2.30; O -1.54 1.12 2.39; O 2.24 0.10 -2.19; O -1.80 -2.09 1.53; Si -0.70 -1.78 2.64; O 1.78 2.50 -1.18; Si -2.83 -1.64 0.40; Si 1.98 -1.49 -2.26; Si 2.40 2.42 0.31; Si -1.88 2.43 1.51"}}}}, "doubts": ["Some of these results are doubtful; see the notes after them."], "notes_on_the_results": {"doubts": ["At charge +2, the cells' sites rank quite differently in PBEsol than in r²SCAN, so the mean there is probably too high, and its levels unsure."]}, "run_times": ["the guest's starting places, by geometry alone, 2 runs: 12 s each on 4 vCPUs (AMD EPYC).", "relaxations with a learned potential, and not DFT, 20 runs (111 atoms): 7 to 38 s each on one shared H100.", "relaxations at each charge, in r²SCAN at the searches' cutoff, in our DFT code, 2 runs (111 atoms): 537 to 576 s each on one H200.", "single points in r²SCAN, then r²SCAN+rVV10, then PBEsol, with the search for lower states, in our DFT code, 12 runs (110 to 111 atoms): 58 to 288 s each on 8 vCPUs (AMD EPYC).", "single points in HSE06, then DD-PBE0, with the search for lower states, in our DFT code, 9 runs (110 to 111 atoms): 16 to 53 s each on one H200.", "relaxations at each charge, in r²SCAN at the searches' cutoff, in our DFT code, 2 runs (111 atoms): 2,341 to 2,772 s each on 4 vCPUs (AMD EPYC).", "relaxations of the film with the guest taken out, in r²SCAN at the searches' cutoff, in our DFT code, 2 runs (110 atoms): 358 to 731 s each on 4 vCPUs (AMD EPYC).", "single points in HSE06, then DD-PBE0, with the search for lower states, in our DFT code, 3 runs (111 atoms): 2,057 to 2,477 s each on 16 vCPUs (Intel Xeon).", "single points in r²SCAN, with the search for lower states, in our DFT code (110 atoms): 34 s on 8 vCPUs (AMD EPYC).", "the free atom in r²SCAN, in our DFT code (1 atoms): 29 s on 8 vCPUs (AMD EPYC).", "the free atom in r²SCAN+rVV10, in our DFT code (1 atoms): 34 s on 8 vCPUs (AMD EPYC).", "the free atom in PBEsol, in our DFT code (1 atoms): 9 s on 8 vCPUs (AMD EPYC).", "the free atom in HSE06, in our DFT code (1 atoms): 70 s on 8 vCPUs (AMD EPYC).", "the free atom in DD-PBE0, in our DFT code (1 atoms): 95 s on 8 vCPUs (AMD EPYC).", "the guest's own crystal, relaxed in r²SCAN, in our DFT code (2 atoms): 16 s on 8 vCPUs (AMD EPYC).", "the guest's own crystal, relaxed in r²SCAN+rVV10, in our DFT code (2 atoms): 17 s on 8 vCPUs (AMD EPYC).", "the guest's own crystal, relaxed in PBEsol, in our DFT code (2 atoms): 9 s on 8 vCPUs (AMD EPYC)."]}